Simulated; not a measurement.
{"formula": "KZnNpSe3", "space_group": "Cmcm", "property": "Mössbauer parameters", "of": {"nucleus": "237Np"}, "method": {"name": "r²SCAN+rVV10", "program": "dft", "known_error": "In our tests its isomer shifts missed 6 measured ones by 6 mm/s on average, of a range of 92."}, "notes": ["The parameters are for atoms at rest. They are calculated with harder PAW data than usual. Velocities are for the γ ray of 59.54 keV. The coupling is eQVzz, for the ground level's tabulated quadrupole moment Q of +3886 mb (Stone, IAEA, INDC(NDS)-0833, 2021).", "The isomer shift is against NpAl₂, from the density at the nucleus by a straight line that is fitted to the measured shifts of 6 sites. So few sites, of which only one is in a metal, make the known error itself unsure. The one of Np(VI) was missed by 16 mm/s when it was left out of the fit. We haven't compared this nucleus's calculated couplings with measured ones.", "Spin–orbit coupling is left out, which can move the gradients at and beside Np. In our tests it moved some heavy elements' by next to nothing, and Bi's in Bi₂Se₃ by over half.", "The gradients are those of the magnetic state, whose order, uneven filling of the orbitals or slight distortion can give a site a gradient or an asymmetry that the structure's symmetry forbids.", "The remaining notes are on the crystal's structure and ground state.", "A partly filled 5f shell has several states in r²SCAN, and a calculation can end in one that is up to 0.1 eV per atom above the lowest, with another gap and another ranking of the magnetic orders.", "The ground state's moments on neptunium are the spins alone, without the orbital moments that spin–orbit coupling brings. The real moments on neptunium, and their order, may be quite different, or they may vanish.", "r²SCAN puts the filled 5f levels of neptunium too high and the empty ones too low, so the real gap may be much wider than r²SCAN's.", "The ground state's two gaps alone don't show whether spin–orbit coupling has inverted the bands.", "With spin–orbit coupling a gap in r²SCAN+rVV10 is usually too narrow, unless the bands are inverted, so it needn't be nearer the real one than the gap without.", "r²SCAN+rVV10 can choose the wrong magnetic order, or give one to a crystal that really has none."], "caution": "The crystal's structure or ground state is in some doubt; see the notes after the results.", "structure": {"cell": {"a": 4.192, "b": 14.322, "c": 11.179}, "sites": [["K", "4c", 0, 0.2542, 0.25], ["Zn", "4c", 0, 0.5388, 0.25], ["Np", "4a", 0, 0, 0], ["Se", "4c", 0, 0.9338, 0.25], ["Se", "8f", 0, 0.3676, 0.5696]], "relaxed_in": "r²SCAN+rVV10", "starting_structure": "a calculated one from the Alexandria database"}, "values": {"sites": {"Np": {"isomer_shift_mm_per_s": 24, "quadrupole_coupling_mm_per_s": null}}}, "ground_state": {"method": "r²SCAN+rVV10", "program": "dft", "energy_above_hull_meV_per_atom": 24, "magnetic_order": "ferromagnetic", "kind_of_order_is_decided_in_this_method": false}, "notes_on_the_results": {"notes": ["At Np the calculation gives a quadrupole coupling eQVzz of +26.07 mm/s, from Vzz = +13.3 at 82° to its shortest bond (to Se) and η = 0.50, with Vzz in 10²¹ V/m².", "No quadrupole coupling is given as a value, since the f shell may be partly filled, and this calculation can't be relied on for which of its orbitals are filled.", "No hyperfine field is given, since at Np it usually comes mostly from the 5f electrons' orbital moment, which needs spin–orbit coupling.", "The remaining notes are on the crystal's structure and ground state.", "The magnetic order is undecided, since the lowest states are too close to rank with confidence."]}, "run_times": {"this_property": ["r²SCAN+rVV10 single point with electric field gradients (12 atoms, 160 k-points, spin-polarised, 800 eV cutoff): 5.8 min on 16 vCPUs (Intel Xeon)."]}}